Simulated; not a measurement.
{"formula": "Ti3Si", "space_group": "P4_2/n", "property": "magnetic moments under pressure", "method": {"name": "r²SCAN, from cells of slightly less and more volume with the shape and atoms relaxed, at 0 K", "program": "dft", "known_error": "In our tests of r²SCAN on three strongly magnetic metals, the net moment's fall with pressure was within 12% of the measured one in two of them, but three times too small in YFe₂, and in 29 crystals whose d ln m/d ln V was 1 or more, another meta-GGA found no magnetic order in half, and typically differed by a factor of two in the rest."}, "notes": ["The remaining notes are on the crystal's structure and ground state.", "r²SCAN can give a metal moments that are too large, or that the real one lacks, and can choose the wrong order."], "values": {"log_moment_slope_with_log_volume": 3.08, "hydrostatic_bulk_modulus_GPa": 132}, "structure": {"origin_choice": 2, "cell": {"a": 10.14, "c": 5.094}, "sites": [["Ti", "8g", 0.0334, 0.5705, 0.2463], ["Ti", "8g", 0.1069, 0.2203, 0.0289], ["Ti", "8g", 0.1414, 0.6677, 0.7168], ["Si", "8g", 0.0456, 0.2062, 0.5359]], "relaxed_in": "r²SCAN", "starting_structure": "a calculated one from the Materials Project"}, "ground_state": {"method": "r²SCAN", "program": "dft", "energy_above_hull_meV_per_atom": 8, "magnetic_order": "antiferromagnetic"}, "notes_on_the_results": {"notes": ["With 2% less and more volume (steps of 0.02 in ln V), and the shape and atoms relaxed, in the same magnetic order, the pressure changes by +2.74 and −2.54 GPa, which is a bulk modulus of 132 GPa. Each 1% of volume changes a by 0.32% and c by 0.35%.", "The integral of the spin density's size, which is 0.46 μB per atom, changes by −6.19% when squeezed and by +6.14% when stretched, so d ln m/d ln V is 3.08."]}, "run_times": {"this_property": ["r²SCAN relaxation in a fixed cell, 5 runs (32 atoms, 180 k-points, spin-polarised): from 5.8 min to 12 min (both of those: 3 steps) on 16 vCPUs, summing to 42 min."]}}